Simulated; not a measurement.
{"formula": "Li3(NH3)12AsSe4", "space_group": "I-43m", "property": "relaxed structure and formation energy", "method": {"name": "r²SCAN+rVV10", "program": "dft", "known_error": "On molecular and organic crystals with hydrogen in our tests, none with a Hubbard U, it put 14 formation energies 0.1 eV per atom below their measured enthalpies, and made volumes 5% too small, on average. Its competing phases and elements may have used any of our builds. Put on one zero, their energies agreed within 0.13 meV per atom in nine of ten, but about one magnetic run in fifty ended in another state."}, "notes": ["A learned potential took the relaxation's first steps, and DFT finished it. No distortion of lower symmetry was looked for, except any that an order of spins or orbitals brings, so the crystal may be unstable against one.", "The hull is built from a list of measured and predicted phases of these elements, in the same method. Most of those were relaxed by a learned potential and then loosely by DFT, which in a few left the potential's cell as it was.", "The formation energy leaves out zero-point energy, which matters with so much hydrogen, and in our tests those of compounds rich in N–H bonds lay 0.06 to 0.19 eV per atom below their measured enthalpies.", "The cohesive energy is relative to free atoms, and not to free molecules.", "A label such as H1 counts that element's sites, in the structure's order.", "Our list of phases has no other structure of this formula, so none was compared.", "In a crystal of molecules, the gap in r²SCAN+rVV10 was typically 35 to 45% narrower than by G₀W₀ in our tests."], "structure": {"cell": {"a": 10.242}, "sites": [["Li", "6b", 0, 0.5, 0.5], ["As", "2a", 0, 0, 0], ["N", "24g", 0.1203, 0.1203, 0.3867], ["H", "24g", 0.0918, 0.0918, 0.2954], ["H", "48h", 0.1081, 0.2188, 0.3892], ["Se", "8c", 0.3692, 0.3692, 0.3692]], "relaxed_in": "r²SCAN+rVV10", "before_relaxation": {"source": "a calculated one from the Materials Project", "space_group": "I-43m", "cell": {"a": 10.409}, "sites": [["Li", "6b", 0, 0.5, 0.5], ["As", "2a", 0, 0, 0], ["N", "24g", 0.1225, 0.1225, 0.3846], ["H", "24g", 0.0942, 0.0942, 0.2942], ["H", "48h", 0.1109, 0.2203, 0.3866], ["Se", "8c", 0.3699, 0.3699, 0.3699]]}}, "values": {"formation_energy_eV_per_atom": -0.459, "energy_above_hull_meV_per_atom": 0, "cohesive_energy_eV_per_atom": 3.32, "band_gap_eV": 2.33, "gap_is_direct": true, "least_direct_gap_eV": 2.33, "density_g_per_cm3": 1.9, "volume_Å3_per_atom": 9.59, "magnetic_order": "none", "dimensions_of_bonding": 0, "is_polar": false, "nearest_neighbours_Å": {"N–H": 1.02, "Li–N": 2.09, "As–Se": 2.32}, "neighbours": {"Li": "4 N at 2.09 Å [LiN₄ tetrahedron]", "As": "4 Se at 2.32 Å [AsSe₄ tetrahedron]", "N": "3 H at 1.02 Å and 1 Li at 2.09 Å", "H1": "1 N at 1.02 Å, facing 2 Se at 2.86 Å (N–H···Se 137°)", "H2": "1 N at 1.02 Å, facing 1 N at 2.80 Å (N–H···N 133°, beyond van der Waals contact)", "Se": "1 As at 2.32 Å"}, "lowest_mixture_of_other_formulas": [{"formula": "Li2(NH3)8Se2", "space_group": "P-1", "share_of_atoms": 0.964, "formation_energy_eV_per_atom": -0.464, "structure_is_by_analogy": true}, {"formula": "As2Se3", "space_group": "P2_1/c", "share_of_atoms": 0.03, "formation_energy_eV_per_atom": -0.137, "structure_is_from": "the Materials Project"}, {"formula": "As", "share_of_atoms": 0.006}], "energy_above_that_mixture_meV_per_atom": -7}, "notes_on_the_results": {"notes": ["The strongest bonds, judged by their lengths, form separate LiN₄H₁₂ and AsSe₄ groups, and the shortest contact between those is H–H at 2.33 Å. That joins two of one kind of part, and not parts of different kinds. Between atoms other than H it is N–N at 3.58 Å.", "The formation energy is relative to bcc Li, grey As, N₂ molecules, H₂ molecules and trigonal Se.", "The relaxed crystal is itself among the listed phases, one from the Materials Project, and the Materials Project or the COD lists a sample in its space group.", "No moments survive from a start with parallel spins.", "The band gap is direct, at P."]}, "run_times": {"relaxation_and_ground_state": ["The learned potential PET-MAD, first guess at the structure, which DFT may not use (56 atoms): 21 s on 4 vCPUs (AMD EPYC).", "r²SCAN+rVV10 single point (56 atoms, 3×3×3 k-mesh, spin-polarised): 13 s on 16 vCPUs (AMD EPYC).", "r²SCAN+rVV10 relaxation, 2 runs (56 atoms): 14 s (5×5×5 k-mesh, 2 steps) and 18 s (3×3×3 k-mesh, 8 steps) on 16 vCPUs (AMD EPYC).", "r²SCAN+rVV10 single point with band energies, 3 runs (56 atoms, 3×3×3 k-mesh): from 10 s (bands at 12 k-points) to 13 s (bands at 22 k-points) on 16 vCPUs (AMD EPYC), summing to 33 s.", "Together these used 22 vCPU-minutes."]}}